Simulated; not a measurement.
{"formula": "Nb2FeCo9", "space_group": "P4/mmm", "property": "plasma frequency and Fermi velocity", "method": {"name": "r²SCAN", "program": "The DFT code and BoltzTraP2 26.3.1", "known_error": "In our tests on 28 metals, its plasma frequencies missed the measured ones by 13% in the median and were mostly too high, most of all in the magnets Fe and FeSn, at 1.7 and 2.6 times the measured."}, "notes": ["BoltzTraP2 interpolated the bands from 355 irreducible k-points. The sums over the Fermi surface are at 300 K, without spin–orbit coupling. The plasma frequency is Drude's, unscreened. All electrons are taken to have one mean free path λ, which isn't calculated. Correlations that make electrons heavier are left out.", "These are the figures of the magnetic order that is given, and can change much with that order.", "The remaining notes are on the crystal's structure and ground state.", "r²SCAN puts the magnetic metals Cr, Fe and Co too low in energy beside many of their compounds, so one that has been made can seem unstable, most of all where that element is among its competing phases.", "r²SCAN can give a metal moments that are too large, or that the real one lacks, and can choose the wrong order."], "values": {"plasma_frequency_eV": 3.37, "rms_fermi_velocity_1e5_m_per_s": 3.37, "resistivity_times_mean_free_path_1e-16_ohm_m2": 16.4, "lowest_plasma_frequency_eV": 2.61, "highest_plasma_frequency_eV": 3.7, "resistivity_times_mean_free_path_along_best_axis_1e-16_ohm_m2": 13.3, "resistivity_times_mean_free_path_along_worst_axis_1e-16_ohm_m2": 31.4, "spin_polarisation_of_current_percent": -27}, "structure": {"cell": {"a": 3.595, "c": 10.849}, "sites": [["Nb", "2g", 0, 0, 0.3352], ["Fe", "1a", 0, 0, 0], ["Co", "1c", 0.5, 0.5, 0], ["Co", "2e", 0, 0.5, 0.5], ["Co", "2h", 0.5, 0.5, 0.332], ["Co", "4i", 0, 0.5, 0.157]], "relaxed_in": "r²SCAN", "starting_structure": "a calculated one from the Alexandria database"}, "ground_state": {"method": "r²SCAN", "program": "dft", "energy_above_hull_meV_per_atom": 84, "magnetic_order": "ferromagnetic"}, "notes_on_the_results": {"notes": ["The plasma frequency is 3.70 eV in the ab plane and 2.61 along c, with a root mean square of 3.37.", "The resistivity times λ is 13.3 × 10⁻¹⁶ Ω m² in the ab plane and 31.4 along c, with a harmonic mean of 16.4.", "The mean plasma frequency is 2.04 eV for the majority spin and 2.68 eV for the minority spin, which add in squares. In these sums the two spins have 0.06 and 0.39 states per eV and atom, with root-mean-square velocities of 5.71 and 2.87 × 10⁵ m/s. With one relaxation time, the current's spin polarisation is 27%, in favour of the minority spin."]}, "run_times": {"this_property": ["r²SCAN single point with band energies, 5 runs (12 atoms, 588 k-points, spin-polarised): from 10 s (bands at 60 k-points) to 71 s (bands at 320 k-points) on 16 vCPUs, summing to 3.6 min.", "BoltzTraP2, band interpolation and Boltzmann transport, 3 runs (12 atoms, 23 bands): from 10 s (60 irreducible k-points) to 11 s (355 irreducible k-points) on 4 vCPUs (AMD EPYC), summing to 32 s.", "Together these used 61 vCPU-minutes."]}}